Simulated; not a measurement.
{"formula": "K3As2Br6Cl3", "space_group": "P-3m1", "property": "orbital make-up of the electronic states", "method": {"name": "r²SCAN+rVV10, with Löwdin's projections of the states", "program": "our DFT code", "known_error": "In our tests on 61 crystals, our DFT code and VASP agreed within 0.05 eV on a centre and 1 point on a share nine times in ten, but another choice of orbitals often changes a share by 10 to 60% of itself, and typically moves a centre by 0.1 eV, or by 0.3 for an early metal's d and 0.7 for a metal's p."}, "notes": ["Our DFT code projects the states on free atoms' orbitals, made orthogonal by Löwdin's method, and our own script averages over energy, so counts and shares are approximate.", "A shell's centre is the mean energy of the middle 80% of its filled states, over all its element's atoms, and its marks are the means around their 10% and 90% points. Its count includes its share of the bonds, so a formally empty shell has one too.", "Energies are from the valence-band top, and states are counted down to −17 eV. A shell may have gaps between its marks, so its centre is a mean and needn't be a level. Weight in a distant band can pull a mark far out, and the centre too.", "The shares of the highest filled and the lowest empty state are means over any states that are degenerate with them. Those within 0.3 eV can differ, since a flatter band nearby can outweigh that state.", "The rest of the states lies in shells that aren't named, such as most elements' outer s, or in no orbital, as between the atoms. Most metals' empty p shells aren't projected on, so their neighbours' counts and shares take in part of that weight.", "These states are calculated without spin–orbit coupling, which would split Br 4p.", "The remaining notes are on the crystal's structure and ground state.", "The gap of a halide in r²SCAN+rVV10 is typically 25 to 35% too narrow, by our tests."], "caution": "The crystal's structure or ground state is in some doubt; see the notes after the results.", "structure": {"cell": {"a": 7.309, "c": 9.047}, "sites": [["K", "1a", 0, 0, 0], ["K", "2d", "1/3", "2/3", 0.2911], ["As", "2d", "1/3", "2/3", 0.8165], ["Br", "6i", 0.1678, 0.8322, 0.6702], ["Cl", "3e", 0.5, 0, 0]], "relaxed_in": "r²SCAN+rVV10", "starting_structure": "a calculated one, made by putting other elements into a structure from the Materials Project or the Crystallography Open Database and relaxing it with the learned potential PET-OMat"}, "values": {"filled_shells": {"K 3p": {"electrons_per_atom": 6.0, "centre_eV": -12.99, "lower_mark_eV": -13.0, "upper_mark_eV": -13.0}, "As 4s": {"electrons_per_atom": 1.9, "centre_eV": -9.66, "lower_mark_eV": -15.5, "upper_mark_eV": -0.8}, "As 4p": {"electrons_per_atom": 2.4, "centre_eV": null, "lower_mark_eV": null, "upper_mark_eV": -2.7}, "Br 4p": {"electrons_per_atom": 5.4, "centre_eV": -2.14, "lower_mark_eV": -4.3, "upper_mark_eV": -1.0}, "Cl 3p": {"electrons_per_atom": 5.5, "centre_eV": -2.32, "lower_mark_eV": -4.4, "upper_mark_eV": -1.2}}, "shares_within_0.3_eV_of_the_valence_band_top_percent": {"Br 4p": 51, "Cl 3p": 25, "As 4s": 20, "As 4p": 3, "the rest": 1}, "shares_within_0.3_eV_of_the_conduction_band_bottom_percent": {"As 4p": 60, "Br 4p": 26, "As 4s": 2, "Cl 3p": 1, "the rest": 12}, "shares_of_the_highest_filled_state_percent": {"Br 4p": 54, "Cl 3p": 23, "As 4s": 22, "As 4p": 1, "the rest": 1}, "shares_of_the_lowest_empty_state_percent": {"As 4p": 59, "Br 4p": 25, "As 4s": 3, "the rest": 12}}, "ground_state": {"method": "r²SCAN+rVV10", "program": "our DFT code", "energy_above_hull_meV_per_atom": 6, "magnetic_order": "none"}, "notes_on_the_results": {"notes": ["Part of As 4p lies far down, among the s bands, which pull its lower mark down to −14.0 eV, and can pull its centre too, which comes out at −5.22 eV, so neither is given as a value.", "The highest energy at which K 3p holds most of the states is −12.91 eV, and the next band begins 2.20 eV above that.", "The remaining notes are on the crystal's structure and ground state.", "The crystal's strongest bonds, judged by their lengths, formed layers before its relaxation, and now form a three-dimensional network."]}, "run_times": {"this_property": ["Our DFT code, r²SCAN+rVV10 single point with density of states (14 atoms, 48 k-points, 486-point k-mesh for the density of states): 23 s on 16 vCPUs (Intel Xeon)."]}}